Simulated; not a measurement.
{"formula": "La6Pt5", "space_group": "C2/m", "property": "optical response and colour of a metal", "method": {"name": "r²SCAN", "program": "dft", "known_error": "In our tests on 21 metals, its reflectance near 633 nm missed the measured one by 4 percentage points in the median, but by 19 to 28 in copper, TiN and AuAl₂, and in an earlier test by 38 in VN."}, "notes": ["The spectrum is that of independent particles, without local fields or spin–orbit coupling. The free electrons' damping isn't calculated, but taken as 0.1 eV. The transitions between bands are smeared by 0.1 eV, and their lifetimes, which would smooth peaks and dips, are left out.", "A reflectance is a flat surface's at normal incidence, and the colour is that of its mirror reflection in daylight. They and ε are means over polarisations. The film is free-standing and has that mean ε, and the sunlight is AM1.5G. The sphere is far smaller than the wavelength, and a value for a range is a mean over photon energy. The dip is the lowest clear local minimum from 390 to 750 nm, and its place is only rough.", "r²SCAN misplaces the f levels of La, so the transitions from or to them are unreliable.", "The lowest plasmon is taken as the first energy at which ε₁ rises through zero with an ε₂ under 2, or under 5 if that zero is sharp. The strongest peak of energy loss can lie far higher."], "values": {"unscreened_plasma_energy_of_free_electrons_eV": 2.98, "least_unscreened_plasma_energy_over_polarisations_eV": 2.73, "polarisation_of_plasmon_and_onset": "in the direction in which the crystal conducts best", "lowest_plasmon_eV": 2.57, "interband_onset_eV": null, "width_of_clear_window_above_plasmon_eV": 0.0, "reflectance_percent": {"450 nm": 22, "550 nm": 62, "633 nm": 67, "650 nm": 67}, "permittivity_at_633_nm": {"ε1": -11, "ε2": 14}, "dip_in_reflectance": {"wavelength_nm": 450, "reflectance_percent": 22}, "interband_ε2": {"0.5 eV": 58, "0.75 eV": 32, "1 eV": 31, "1.25 eV": 31, "1.5 eV": 31, "2 eV": 13, "3 eV": 6.6, "5 eV": 5.8}, "plasmonic_quality_−ε1/ε2_at_633_nm": 0.78, "colour_CIELAB": {"L*": 82, "a*": -5, "b*": 40, "C*": 41}, "sunlight_absorbed_by_an_opaque_piece_percent": 42, "daylight_through_a_10_nm_film_percent": 44, "width_of_hyperbolic_range_eV": 0.0, "absorption_of_a_small_sphere_in_water_um2_per_um3": {"400 to 700 nm": 25, "700 to 1350 nm": 4.7}, "mean_interband_ε2_from_800_to_2500_nm": 34}, "structure": {"cell": {"a": 7.364, "b": 12.751, "c": 7.333, "beta": 109.39}, "sites": [["La", "4i", 0.2398, 0, 0.7538], ["La", "8j", 0.2403, 0.1727, 0.2418], ["Pt", "2a", 0, 0, 0], ["Pt", "4g", 0, 0.3379, 0], ["Pt", "4h", 0, 0.1677, 0.5]], "relaxed_in": "r²SCAN", "starting_structure": "a calculated one from the Alexandria database"}, "ground_state": {"method": "r²SCAN", "program": "dft", "energy_above_hull_meV_per_atom": 18, "magnetic_order": "none"}, "notes_on_the_results": {"notes": ["The free electrons' plasma energy is 2.98 eV (3.2 nearly perpendicular to the ab plane, 3.0 along b and 2.7 at 5° from a). The plasmon is given for light polarised in the direction in which the crystal conducts best. That polarisation's ε₁ first rises through zero at 0.86 eV, but with an ε₂ of 29 that is too damped to count as a plasmon. The lowest zero that is sharp, or has little loss, is the plasmon at 2.57 eV.", "Up to 8 eV, the mean ε₂ of the transitions between bands has local peaks of 14 at 4.0 eV and 4.4 at 7.5 eV. For light polarised in the direction in which the crystal conducts best, the ε₂ of the transitions between bands is already over 1 at 0.3 eV, the lowest energy that is looked at, so no onset is given. It is over 1 at the plasmon, so no clear window, in which it would stay under 1, opens there.", "At 633 nm, depending on the polarisation, the reflectance runs from 64 to 69%, a contrast of 5 points.", "Between 0.5 and 5 eV, a small sphere of it in water absorbs with its most prominent peak at 2.48 eV, where its cross-section for each volume is 54 μm² per μm³ and ε is −2.0 + 3.7i for the polarisation that absorbs most. By 5 eV that cross-section has risen further, to 92. The sphere's plasmon needs ε₁ near −3.5 and a small ε₂.", "From 0.86 eV to 1.37 eV, ε₁ is negative for one polarisation and positive for another, and that is the widest of several such stretches. But to count as hyperbolic it has to be larger in size than ε₂ in both, and no such range is 0.05 eV wide. Within that stretch it comes nearest at 1.08 eV, where ε is −3.7 + 33i along b and 6.1 + 29i nearly perpendicular to the ab plane."]}, "run_times": {"this_property": ["r²SCAN single point with independent-particle optics (11 atoms, 192 k-points, 265 bands, k·p interpolation between the k-points): 2.2 min on 16 vCPUs (AMD EPYC)."]}}